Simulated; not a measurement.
{"formula": "EuInCl3", "space_group": "Cmcm", "property": "Bader charges", "method": {"name": "r²SCAN+rVV10, with Bader's analysis of the density", "program": "our DFT code", "known_error": "In our tests on over 100 crystals, our DFT code's and VASP's mean charges of an element differed by 0.01 e in the median, and by about 0.3 e at most, in perchlorates, where our DFT code's match a calculation with all the electrons."}, "notes": ["A Bader charge is not an oxidation state: in a salt it's usually smaller, and in an alloy it also counts how the atoms share the space.", "Our own script averages the atoms' charges, and gives any maximum of the density on a bond between two like atoms of a non-metal or metalloid to those atoms.", "The remaining notes are on the crystal's structure and ground state.", "r²SCAN can make the volume of a compound of divalent Eu 5% too small.", "r²SCAN puts europium's filled 4f states too high, so the real gap may be much wider than r²SCAN's.", "r²SCAN+rVV10 can choose the wrong magnetic order, or give one to a crystal that really has none."], "caution": "The crystal's structure or ground state is in some doubt; see the notes after the results.", "structure": {"cell": {"a": 4.254, "b": 13.158, "c": 10.542}, "sites": [["Eu", "4a", 0, 0, 0], ["In", "4c", 0, 0.2536, 0.25], ["Cl", "4c", 0, 0.9213, 0.25], ["Cl", "8f", 0, 0.3604, 0.5469]], "relaxed_in": "r²SCAN+rVV10", "starting_structure": "a calculated one from the Open Quantum Materials Database"}, "values": {"mean_charges_e": {"Eu": 1.59, "In": 0.8, "Cl": -0.79}, "mean_basin_volumes_Å3": {"Eu": 20.1, "In": 29.6, "Cl": 32.6}}, "ground_state": {"method": "r²SCAN+rVV10", "program": "our DFT code", "energy_above_hull_meV_per_atom": 84, "magnetic_order": "ferromagnetic", "kind_of_order_is_decided_in_this_method": false}, "notes_on_the_results": {"notes": ["The remaining notes are on the crystal's structure and ground state.", "The magnetic order is undecided, since the lowest states are too close to rank with confidence.", "The gap depends on the order: in r²SCAN+rVV10 and on the same k-points, another state, with opposed spins and no net moment, has a gap that is 0.08 eV wider."]}, "run_times": {"this_property": ["Our DFT code, r²SCAN+rVV10 single point with Bader charges (10 atoms, 160 k-points, spin-polarised): 30 s on 16 vCPUs (AMD EPYC)."]}}